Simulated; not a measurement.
{"formula": "LiTiON", "space_group": "Pmmn", "property": "relaxed structure and formation energy", "method": {"name": "r²SCAN", "program": "dft", "known_error": "On compounds other than oxides and halides in our tests, it missed measured formation enthalpies by 0.06 eV per atom and volumes by 1.6% on average. Its competing phases and elements may have used any of our builds. Put on one zero, their energies agreed within 0.13 meV per atom in nine of ten, but about one magnetic run in fifty ended in another state."}, "notes": ["A learned potential took the relaxation's first steps, and DFT finished it. No distortion of lower symmetry was looked for, except any that an order of spins or orbitals brings, so the crystal may be unstable against one.", "The hull is built from a list of measured and predicted phases of these elements, in the same method. Most of those were relaxed by a learned potential and then loosely by DFT, which in a few left the potential's cell as it was.", "In our tests the cohesive energies of 22 transition metals missed by 0.4 eV per atom on average, and a compound carries its elements' errors in proportion.", "The formation energy is relative to bcc Li, ω-Ti (lower in r²SCAN than its usual form), O₂ molecules and N₂ molecules.", "The gap in r²SCAN is typically 20 to 30% too narrow, by our tests."], "values": {"formation_energy_eV_per_atom": -2.237, "energy_above_hull_meV_per_atom": 12, "cohesive_energy_eV_per_atom": 5.71, "band_gap_eV": 1.41, "gap_is_direct": true, "least_direct_gap_eV": 1.41, "density_g_per_cm3": 3.88, "volume_Å3_per_atom": 9.08, "magnetic_order": "none", "dimensions_of_bonding": 3, "is_polar": false, "nearest_neighbours_Å": {"Ti–O": 1.99, "Li–O": 2.04, "Ti–N": 2.04}, "neighbours": {"Li": "4 O (2 at 2.04 and 2 at 2.14 Å) and 2 N at 2.29 Å [LiO₄N₂ octahedron, angles 81 to 96°]", "Ti": "2 O at 1.99 Å and 4 N (2 at 2.04 and 2 at 2.05 Å) [TiO₂N₄ octahedron, angles 86 to 96°]", "O": "2 Ti at 1.99 Å and 4 Li (2 at 2.04 and 2 at 2.14 Å)", "N": "4 Ti (2 at 2.04 and 2 at 2.05 Å) and 2 Li at 2.29 Å"}, "shortest_distances_of_other_pairs_Å": {"Li–Li": 2.84, "Li–Ti": 2.88, "Ti–Ti": 2.96}, "lowest_mixture_of_other_formulas": [{"formula": "LiTi2N3", "space_group": "Immm", "share_of_atoms": 0.5, "formation_energy_eV_per_atom": -1.615, "structure_is_from": "OQMD"}, {"formula": "Li2TiO3", "space_group": "C2/c", "share_of_atoms": 0.5, "formation_energy_eV_per_atom": -2.871, "structure_is_from": "the Materials Project"}], "energy_above_that_mixture_meV_per_atom": 6}, "structure": {"origin_choice": 2, "cell": {"a": 2.962, "b": 4.059, "c": 6.042}, "sites": [["Li", "2a", 0.25, 0.25, 0.1104], ["Ti", "2a", 0.25, 0.25, 0.6338], ["O", "2b", 0.25, 0.75, 0.1461], ["N", "2b", 0.25, 0.75, 0.6014]], "relaxed_in": "r²SCAN", "before_relaxation": {"source": "a calculated one, made by putting other elements into a structure from the Materials Project or the Crystallography Open Database and relaxing it with the learned potential PET-OMat", "space_group": "Pmmn", "origin_choice": 2, "cell": {"a": 2.981, "b": 4.088, "c": 6.092}, "sites": [["Li", "2a", 0.25, 0.25, 0.1092], ["Ti", "2a", 0.25, 0.25, 0.6325], ["O", "2b", 0.25, 0.75, 0.1461], ["N", "2b", 0.25, 0.75, 0.6015]]}}, "notes_on_the_results": {"notes": ["Through its 4 O and 2 N, Li shares edges with 6 Li and 6 Ti, and corners with 2 Li (Li–O–Li 168°) and 4 Ti. Through its 2 O and 4 N, Ti shares edges with 6 Li and 6 Ti, and corners with 4 Li and 2 Ti (Ti–N–Ti 169°).", "The crystal lies 12 meV per atom above another structure of this formula, one from our own calculations in space group Pmmn too but 22% larger in volume. That structure has a formation energy of −2.249 eV per atom and 11.1 Å³ per atom, and is listed with 8 atoms in its primitive cell. On its own mesh of k-points, that structure's gap is 1.0 eV in r²SCAN (a full calculation, which looks between those k-points, may find it up to 1 eV narrower, or closed).", "No moments survive from a start with parallel spins.", "The band gap is direct, at Γ."]}, "run_times": {"relaxation_and_ground_state": ["r²SCAN single point, 2 runs (8 atoms): 5 s (120 k-points, spin-polarised) and 9 s (540 k-points) on 4 vCPUs (Intel Xeon).", "r²SCAN relaxation (8 atoms, 120 k-points, 7 steps): 13 s on 4 vCPUs (Intel Xeon).", "r²SCAN single point with band energies, 3 runs (8 atoms, 120 k-points): from 5 s (bands at 19 k-points) to 12 s (bands at 162 k-points) on 4 vCPUs (Intel Xeon), summing to 23 s.", "Together these used 3.3 vCPU-minutes."]}}